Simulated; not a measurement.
{"formula": "Sm4Si2O7S3", "space_group": "I4_1/amd", "property": "electric field gradients and quadrupole couplings", "method": {"name": "r²SCAN", "program": "our DFT code", "known_error": "In our tests on 74 crystals, 83 quadrupole couplings of various elements lay typically 10% from the measured ones, and within 25% four times in five, though small ones can be far off."}, "notes": ["The gradients are for atoms at rest. Vzz is the tensor's principal value of largest size. A coupling is the size of eQVzz/h, for the isotope's tabulated quadrupole moment Q (Stone, IAEA, INDC(NDS)-0833, 2021). A site's number counts its element's sites in the structure's order.", "Any hyperfine field from the 4f moments of Sm is left out.", "The remaining notes are on the crystal's structure and ground state.", "Sm is calculated as trivalent, with its 4f electrons held in the core, so their moment and levels are left out. Its PAW file is pslibrary's, regenerated with an added f projector that was set by agreement with VASP.", "Sm's empty 4f level may really lie below the conduction band, and narrow the gap.", "The gap in r²SCAN is usually too narrow, unless a real 4f level lies inside it."], "caution": "Some of these results are doubtful; see the notes after them.", "structure": {"origin_choice": 2, "cell": {"a": 11.843, "c": 13.957}, "sites": [["Sm", "16g", 0.1717, 0.4217, 0.875], ["Sm", "16h", 0, 0.0129, 0.3418], ["Si", "16h", 0, 0.1253, 0.097], ["O", "8e", 0, 0.25, 0.1465], ["O", "16h", 0, 0.0208, 0.174], ["O", "32i", 0.1202, 0.1091, 0.0427], ["S", "4a", 0, 0.75, 0.125], ["S", "4b", 0, 0.25, 0.375], ["S", "16f", 0.3521, 0, 0]], "relaxed_in": "r²SCAN", "starting_structure": "a measured one from the Crystallography Open Database"}, "values": {"sites": {"Sm1": {"Vzz_1e21_V_per_m2": null}, "Sm2": {"Vzz_1e21_V_per_m2": null}, "Si": {"Vzz_1e21_V_per_m2": -2.63, "asymmetry": 0.97}, "O1": {"Vzz_1e21_V_per_m2": 7.46, "asymmetry": 0.2, "Vzz_axis": "at right angles to c", "isotope": "17O", "quadrupole_coupling_size_MHz": 4.62, "highest_NQR_line_MHz": 1.37}, "O2": {"Vzz_1e21_V_per_m2": 3.72, "asymmetry": 0.57, "Vzz_axis": "towards a neighbouring Si", "isotope": "17O", "quadrupole_coupling_size_MHz": 2.3, "highest_NQR_line_MHz": 0.654}, "O3": {"Vzz_1e21_V_per_m2": 4.2, "asymmetry": 0.4, "Vzz_axis": "towards a neighbouring Si", "isotope": "17O", "quadrupole_coupling_size_MHz": 2.6, "highest_NQR_line_MHz": 0.757}, "S1": {"Vzz_1e21_V_per_m2": -5.27, "asymmetry": 0.0, "isotope": "33S", "quadrupole_coupling_size_MHz": 8.84, "highest_NQR_line_MHz": 4.42}, "S2": {"Vzz_1e21_V_per_m2": -5.08, "asymmetry": 0.0, "isotope": "33S", "quadrupole_coupling_size_MHz": 8.52, "highest_NQR_line_MHz": 4.26}, "S3": {"Vzz_1e21_V_per_m2": 3.71, "asymmetry": 0.13, "isotope": "33S", "quadrupole_coupling_size_MHz": 6.23, "highest_NQR_line_MHz": 3.12}}}, "ground_state": {"method": "r²SCAN", "program": "our DFT code", "energy_above_hull_meV_per_atom": 0, "magnetic_order_without_4f_moments": "none"}, "notes_on_the_results": {"notes": ["In 10²¹ V/m², Vzz comes out as +8.05 (asymmetry 0.92) at Sm1 and −16.2 (asymmetry 0.06) at Sm2. That isn't given as a value, since the 4f electrons are frozen as a round shell, which leaves out their own gradient.", "By Löwdin's projections, O1's p orbital along the axis of Vzz holds 1.59 electrons, and the two across it 1.79 each on average; O2's p orbital along the axis of Vzz holds 1.64 electrons, and the two across it 1.73 each on average; O3's p orbital along the axis of Vzz holds 1.63 electrons, and the two across it 1.73 each on average. These counts move charge from anions to cations, so they compare only between sites with like neighbours, and to about 0.03 electron. In our tests an imbalance of under 0.2 electron followed the gradient poorly.", "Where the asymmetry is near 1, Vzz's sign and axis say little."]}, "run_times": {"this_property": ["Our DFT code, r²SCAN single point with electric field gradients (64 atoms, 75 k-points): 28 s on 16 vCPUs (AMD EPYC).", "Our DFT code, r²SCAN single point (64 atoms, 75 k-points): 46 s on 16 vCPUs (AMD EPYC).", "Together these used 20 vCPU-minutes."]}}